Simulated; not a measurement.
{"formula": "Cd2BeO3", "space_group": "Cmc2_1", "property": "point defect", "of": {"defect": "Be vacancy"}, "method": {"name": "r²SCAN supercell at one k-point, searched from several starting structures in PBEsol, corrected for its size, and set against HSE06's band edges", "program": "VASP 6.6.1, with our DFT code for the band edges and the permittivity, and pydefect 0.10.1 for the correction"}, "notes": ["Charges from +4 to −2 were calculated, in a supercell of 72 atoms whose images lie 9.9 Å apart. There, at one mean-value k-point, away from Γ, VASP relaxed 53 defect structures with PBEsol, and then, with r²SCAN, the best at each charge that the defect held. A relaxation stops, often at its first step in the second functional, once it is predicted to gain under 4 meV more in the first or 8 meV in the second, and that gain is counted. One that runs out of steps may have up to 50 meV left. The size correction (after Kumagai and Oba) uses a static permittivity of 9.6 to 14.1 by axis.", "At a charge of 0 or above, the vacancy's holes can bond the anions around it in many ways. So further starting structures brought those anions together, or moved one towards the empty site. The most promising new structures, if any, were also relaxed in r²SCAN, and count where it finds them clearly lower. A still lower one isn't ruled out.", "The remaining notes are on the crystal's structure and ground state.", "The gap of an oxide of Zn, Cd, In or tetravalent Sn in r²SCAN is often half the real one."], "caution": "Some of these results are doubtful; see the notes after them.", "values": {"host_band_gap_eV": 2.15, "stable_charges": [2, 0, -2], "further_charges_may_be_stable": true, "transition_levels": [{"charges": "+2/0", "above_valence_band_eV": 0.82, "below_conduction_band_eV": 1.33}, {"charges": "0/-2", "above_valence_band_eV": 1.58, "below_conduction_band_eV": 0.57}], "formation_energy_with_fermi_level_at_valence_band_top_eV": {"+4": 2.76, "+3": 2.35, "+2": 2.2, "+1": 3.09, "0": 3.83, "-2": 6.99}, "formation_energy_with_fermi_level_in_mid_gap_eV": 3.83, "growth_for_these_energies": {"favours_the_defect": "most", "chemical_potentials_from_elements_at_0_K_eV": {"Be": -4.86}, "in_equilibrium_with": ["the phases into which the crystal would decompose, in its place", "O₂ gas at 1000 K and 1 bar", "solid BeO from the Materials Project"]}, "opposite_growth": {"chemical_potentials_from_elements_at_0_K_eV": {"Be": -3.44}, "in_equilibrium_with": ["the phases into which the crystal would decompose, in its place", "elemental Cd", "solid BeO from the Materials Project", "solid CdO from the Materials Project"], "adds_to_formation_energy_eV": 1.41}}, "structure": {"cell": {"a": 10.066, "b": 5.78, "c": 4.972}, "sites": [["Cd", "8b", 0.1554, 0.186, 0], ["Be", "4a", 0, 0.3484, 0.4795], ["O", "4a", 0, 0.4127, 0.1562], ["O", "8b", 0.1367, 0.1936, 0.5453]], "relaxed_in": "r²SCAN", "starting_structure": "a calculated one from the Alexandria database"}, "ground_state": {"method": "r²SCAN", "program": "our DFT code", "energy_above_hull_meV_per_atom": 82, "magnetic_order": "none"}, "notes_on_the_results": {"notes": ["Aligned by the mean electrostatic potential, HSE06's valence-band top lies 0.73 eV below r²SCAN's, and its conduction-band bottom 0.23 eV above r²SCAN's, whose gap is 1.19 eV with the supercell's settings. Unless it is said below, a deep level stays put while those edges move, so its depth changes by that edge's shift.", "The level (+2/0) takes more than one electron at once, but there the charge +1 lies 0.07 eV higher, so near that a negative U isn't shown. The level (0/−2) takes more than one electron at once, but there the charge −1 lies 0.04 eV higher with its hole self-trapped (and its self-interaction taken out), so near that a negative U isn't shown.", "At a charge of −2, its 4 nearest O (at first 1.64 to 1.67 Å away) move by 0.1 to 0.4 Å outwards. At a charge of 0, one O atom nearby moves 1.1 Å, and then has 1 O at 1.48 Å. At a charge of +2, one O atom nearby moves 1.4 Å, into the empty site, and then has 2 O at 1.44 to 1.47 Å.", "At a charge of +4 it or the atoms near it can rearrange, but the best such structure that was found misses being stable by 0.56 eV where it comes nearest: one O atom nearby moves 1.5 Å, into the empty site, and then has 2 O at 1.42 to 1.44 Å, while one other O atom moves 1.4 Å towards the site, and 4 atoms have between them formed 3 O–O bonds of 1.42 to 1.44 Å.", "These energies put the crystal 82 meV per atom above its competing phases of other formulas, so it is taken as level with them, which narrows the chemical potentials' range or fixes them.", "At a charge of +2 the defect can capture an electron from the conduction-band bottom, which frees 1.26 eV. Its luminescence isn't settled, since with the atoms held the charge of +1 didn't stay on the defect, so these numbers are only for information. The atoms then move, by 11.6 amu^½ Å in mass-weighted distance, and give 1.39 eV to phonons, which is more than that, so it gives off no light. Of that relaxation, 0.22 eV is the correction for the cell's size, mostly for the ions' polarisation beyond it. The motion and its forces are only those within the cell. By the forces that set off that motion, the phonons' mean energy is 6 meV, and so the Huang–Rhys factor is 227. The two states' parabolas cross 0.00 eV up, which is the classical barrier to capture without light. Any error in HSE06's gap passes into these energies. This capture is at the level (+2/+1), 0.89 eV above the valence-band top and 1.26 eV below the conduction-band bottom. That isn't among the levels above, since the state at a charge of +1 misses being stable by 0.07 eV where it comes nearest. In that state, with one unpaired electron and 62% of the atoms' spin on four O, one O atom nearby moves 1.1 Å, and then has 1 O at 1.44 Å.", "With the Fermi level at the valence-band top, the formation energy is 5.45 eV at a charge of −1. By these runs that charge is never stable.", "O₂ is taken as no richer than at 1000 K and 1 bar, and all else is at 0 K. No growth is in equilibrium with so unstable a crystal. Its own atoms' chemical potentials are on average 0.08 eV higher than those that are used, and one element's may be many times that, which would shift the formation energies, but not the levels.", "The size correction reaches 2.3 eV, so the energy at a charge of +4 is less sure. Only the nearest neighbours are listed, so longer bonds may be left out."], "on_the_method": {"known_error": "This sort of defect wasn't checked systematically, but donors' levels deeper than 0.1 eV were 0.4 eV from measured ones on average, and anion vacancies' 0.6 eV; formation energies were 0.5 eV off for Schottky and Frenkel pairs, nearly all in halides, and a like calculation of neutral oxygen vacancies was 0.8 eV off."}}, "run_times": {"this_property": ["Our DFT code, r²SCAN single point (12 atoms, 72 k-points): 12 s on 4 vCPUs (Intel Xeon Platinum 8259CL).", "Our DFT code, HSE06 single point with band energies (12 atoms, 150 k-points, bands at 3 k-points): 47 s on 16 vCPUs (AMD EPYC).", "Our DFT code, r²SCAN single point with band energies (12 atoms, 150 k-points, bands at 4 k-points): 7 s on 4 vCPUs (AMD EPYC 9R45).", "Our DFT code, r²SCAN DFPT Γ-point phonons, permittivity and Born charges with their ground state (12 atoms, 160 k-points, further k-points of its own for the field's response): 1.7 min on 16 vCPUs (AMD EPYC).", "pydefect, finite-size charge corrections, 62 runs: 2 to 3 s each on 4 vCPUs, summing to 2.5 min.", "Its runs, timed or not, include those on the perfect crystal, and any on an element, but not those behind its hull of competing phases."]}}